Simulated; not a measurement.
{"material": "amorphous Zn₀.₉Zr₀.₁O₁.₁ on 4H-SiC", "family": "amorphous insulators on GaN and silicon carbide", "design": {"channel": "4H-SiC", "host": "Zn", "guest": "Zr", "share": 0.1, "nitrogen": 0}, "what": "one cell of amorphous Zn₀.₉Zr₀.₁O₁.₁", "formula": "Zn58Zr6O70", "method": "Quenched from the melt with the learned potential PET-MAD, which also gave the vibrations, and relaxed with its cell in r²SCAN (our DFT code). The gap with vibrations is from one snapshot, so its difference from the gap at rest is noisy. A gap is at Γ. It passes over one filled level for every 20 anions, and up to as many empty ones that are spread over fewer than ten atoms. The optical permittivity is from r²SCAN in VASP.", "check_against_measurements": {"summary": "Barriers for holes were compared with 18 photoemission values from three groups, mostly of simple oxides on GaN. A change of insulator within one group's values was 0.63 eV off, against 1.03 eV for predicting no change, but among the metal oxides alone it was hardly better than predicting no change. Barriers for electrons failed the same check (1.6 eV off, no better than no change), and oxynitrides, the interface's own dipole and the other properties are unchecked.", "properties": {"barrier for holes": {"bar": "missed, with an error in a change of 0.63 eV, where 0.5 was allowed and predicting no change gives 1.03", "least_change_taken_as_resolved": "0.65 eV"}}, "failed": {"barrier for electrons": "an error in a change of 1.63 eV, against a bar of 0.50 and 1.60 for predicting no change"}}, "known_limit": "Against 12 measured cases on GaN and SiC, ten of this method's conduction edges were within about 0.8 eV, as often high as low. MgO's was about 3 eV too low, and that of an oxide of Al and Ti 1.5 eV too high. So a change in the barrier for electrons between insulators was no better than predicting none.", "caveats": ["By our own rule, a cell is partly crystallised if its cations' strongest Bragg peak is over half a perfect crystal's. Glassy ones have 0.15 to 0.4 of it, and some lie between.", "The hybrid's gaps of these glasses can miss those of real films by about 2 eV either way. Silica's is 9.9 eV against a measured 8.9 (Afanas'ev and Stesmans, 2000), and MgO's barriers on GaN are 2.3 eV for holes and 0.1 for electrons, against a measured 1.2 and 2.8 (Supardan and colleagues, 2019)."], "quench_ps": 14.7, "partly_crystallised": false, "density_g_cm3": 5.452, "optical_permittivity_zz": 4.188, "gap_ev": {"r2scan": 1.782, "hse06": 2.972, "dielectric_dependent_pbe0": 3.589, "dielectric_dependent_pbe0_with_vibrations": 3.398}, "cations": {"Zn": {"anions_around": 4.0, "median_bond_angstrom": 1.985}, "Zr": {"anions_around": 6.167, "median_bond_angstrom": 2.116}}, "largest_force_left_ev_angstrom": 0.026, "structure_from_learned_potential": {"lattice_angstrom": [[11.895, 0.0, 0.0], [0.0, 11.895, 0.0], [0.0, 0.0, 11.895]], "sites_fractional": [["O", 0.2388, 0.363, 0.6923], ["Zn", 0.3048, 0.6674, 0.9707], ["O", 0.5989, 0.6259, 0.2348], ["O", 0.2192, 0.6706, 0.4437], ["Zn", 0.7304, 0.1084, 0.3185], ["O", 0.463, 0.9778, 0.8495], ["Zn", 0.5352, 0.8553, 0.7548], ["Zn", 0.5047, 0.2234, 0.9128], ["Zn", 0.7773, 0.6439, 0.1282], ["O", 0.2564, 0.1133, 0.7013], ["Zn", 0.287, 0.8352, 0.212], ["O", 0.208, 0.2711, 0.9347], ["O", 0.025, 0.3425, 0.1008], ["O", 0.6563, 0.1282, 0.4649], ["Zn", 0.1835, 0.0113, 0.596], ["O", 0.3922, 0.1826, 0.3182], ["Zn", 0.7374, 0.3735, 0.1141], ["Zn", 0.0775, 0.3793, 0.7036], ["Zn", 0.118, 0.7791, 0.3625], ["O", 0.8876, 0.2012, 0.8618], ["Zn", 0.0218, 0.8503, 0.6046], ["O", 0.2355, 0.3339, 0.4429], ["Zn", 0.7531, 0.084, 0.8734], ["O", 0.3561, 0.8033, 0.0316], ["Zn", 0.9688, 0.9863, 0.3855], ["O", 0.2384, 0.903, 0.3702], ["Zr", 0.2517, 0.0739, 0.3198], ["O", 0.6675, 0.7045, 0.0255], ["Zn", 0.7595, 0.8429, 0.3115], ["O", 0.4548, 0.2833, 0.5399], ["O", 0.6088, 0.8943, 0.3628], ["O", 0.8387, 0.9921, 0.282], ["Zn", 0.5984, 0.7628, 0.4723], ["Zr", 0.9563, 0.0873, 0.7318], ["O", 0.0222, 0.4933, 0.8123], ["Zn", 0.1248, 0.9179, 0.9453], ["Zr", 0.5089, 0.7096, 0.1183], ["Zn", 0.3047, 0.3616, 0.2975], ["Zn", 0.1791, 0.3934, 0.0595], ["O", 0.4373, 0.2183, 0.7648], ["Zn", 0.5218, 0.9643, 0.2458], ["Zn", 0.7294, 0.1975, 0.5985], ["O", 0.512, 0.4898, 0.6171], ["Zn", 0.2542, 0.7705, 0.7527], ["Zn", 0.6787, 0.8749, 0.0006], ["Zn", 0.0959, 0.3968, 0.4125], ["O", 0.3028, 0.6072, 0.8145], ["O", 0.0653, 0.0363, 0.8409], ["O", 0.0395, 0.4523, 0.556], ["O", 0.4548, 0.3929, 0.8934], ["O", 0.4217, 0.4698, 0.348], ["Zn", 0.4407, 0.4255, 0.0535], ["O", 0.8407, 0.7851, 0.1829], ["O", 0.9948, 0.6873, 0.6033], ["O", 0.5462, 0.8838, 0.0976], ["Zn", 0.4848, 0.2163, 0.1838], ["O", 0.1968, 0.5536, 0.0253], ["Zn", 0.7502, 0.3123, 0.8483], ["Zn", 0.6678, 0.5069, 0.6754], ["Zn", 0.2188, 0.6072, 0.1835], ["Zn", 0.4887, 0.1515, 0.4473], ["Zn", 0.7004, 0.1445, 0.094], ["O", 0.9835, 0.8363, 0.4317], ["Zn", 0.9117, 0.5306, 0.9401], ["O", 0.9546, 0.5967, 0.0827], ["O", 0.01, 0.026, 0.574], ["O", 0.3651, 0.6862, 0.2254], ["O", 0.7914, 0.2381, 0.2036], ["Zr", 0.9819, 0.4994, 0.2266], ["O", 0.6855, 0.3271, 0.7011], ["O", 0.2367, 0.1148, 0.4834], ["O", 0.4541, 0.5874, 0.0175], ["Zn", 0.7031, 0.6891, 0.8642], ["Zn", 0.1006, 0.5971, 0.5166], ["O", 0.7679, 0.0106, 0.02], ["O", 0.5706, 0.358, 0.1372], ["Zn", 0.3097, 0.8111, 0.5095], ["O", 0.4329, 0.1456, 0.0387], ["Zn", 0.9232, 0.5962, 0.7136], ["O", 0.6613, 0.2044, 0.9429], ["Zr", 0.2919, 0.2486, 0.58], ["O", 0.2469, 0.0186, 0.9742], ["O", 0.5944, 0.61, 0.7798], ["O", 0.447, 0.7122, 0.484], ["O", 0.9758, 0.598, 0.359], ["O", 0.7446, 0.7095, 0.419], ["O", 0.1397, 0.7534, 0.2005], ["O", 0.6011, 0.1032, 0.2165], ["Zn", 0.9482, 0.2851, 0.9782], ["O", 0.6631, 0.4213, 0.3871], ["Zn", 0.88, 0.4075, 0.5546], ["O", 0.7989, 0.4987, 0.2112], ["Zn", 0.1964, 0.1301, 0.85], ["Zn", 0.8967, 0.6944, 0.4687], ["Zn", 0.599, 0.9782, 0.5139], ["O", 0.8471, 0.2627, 0.4991], ["O", 0.8643, 0.6648, 0.8528], ["O", 0.4529, 0.0315, 0.5586], ["Zn", 0.2724, 0.1866, 0.0663], ["O", 0.9643, 0.3541, 0.3239], ["O", 0.1301, 0.763, 0.8628], ["O", 0.9838, 0.8736, 0.0159], ["O", 0.0236, 0.2313, 0.6599], ["O", 0.6773, 0.8546, 0.8381], ["Zn", 0.8741, 0.9411, 0.1229], ["Zn", 0.5544, 0.4677, 0.2533], ["Zn", 0.4601, 0.5519, 0.8485], ["O", 0.8138, 0.4025, 0.9689], ["Zn", 0.4184, 0.0608, 0.7138], ["O", 0.4062, 0.7812, 0.6989], ["Zn", 0.7649, 0.8973, 0.7005], ["Zn", 0.5208, 0.3327, 0.6911], ["Zn", 0.7955, 0.3234, 0.348], ["O", 0.1549, 0.4754, 0.257], ["O", 0.64, 0.8552, 0.6101], ["O", 0.1921, 0.8526, 0.6196], ["Zn", 0.9598, 0.7997, 0.8628], ["Zn", 0.1435, 0.5859, 0.8646], ["Zr", 0.4046, 0.9691, 0.0075], ["O", 0.1778, 0.1555, 0.1912], ["Zn", 0.0008, 0.1849, 0.5016], ["O", 0.0459, 0.123, 0.3574], ["Zn", 0.0308, 0.2276, 0.2288], ["Zn", 0.7222, 0.5693, 0.3465], ["Zn", 0.3151, 0.3387, 0.8304], ["O", 0.3239, 0.3472, 0.1353], ["Zn", 0.9998, 0.7496, 0.1211], ["Zn", 0.3641, 0.6186, 0.3773], ["O", 0.3623, 0.9808, 0.1993], ["Zn", 0.5178, 0.4194, 0.4708], ["Zn", 0.461, 0.643, 0.6401], ["O", 0.7746, 0.0755, 0.7098], ["O", 0.8098, 0.5329, 0.6154], ["O", 0.9206, 0.895, 0.7355]]}, "structure_after_r2scan": {"lattice_angstrom": [[11.686, 0.312, 0.051], [0.312, 12.004, 0.061], [0.051, 0.061, 11.863]], "sites_fractional": [["O", 0.2466, 0.3494, 0.6879], ["Zn", 0.2753, 0.689, 0.9518], ["O", 0.5949, 0.6267, 0.2341], ["O", 0.2105, 0.6654, 0.4371], ["Zn", 0.7361, 0.1038, 0.3226], ["O", 0.4676, 0.9786, 0.8537], ["Zn", 0.5391, 0.8494, 0.7641], ["Zn", 0.5078, 0.2184, 0.9128], ["Zn", 0.7747, 0.6451, 0.1342], ["O", 0.2601, 0.1093, 0.7038], ["Zn", 0.2719, 0.8415, 0.2272], ["O", 0.2037, 0.271, 0.9323], ["O", 0.0228, 0.3483, 0.0986], ["O", 0.6628, 0.1291, 0.4685], ["Zn", 0.1817, 0.0148, 0.5995], ["O", 0.3847, 0.1815, 0.3198], ["Zn", 0.7464, 0.3765, 0.1112], ["Zn", 0.082, 0.3586, 0.7018], ["Zn", 0.0771, 0.7392, 0.3517], ["O", 0.8925, 0.1991, 0.8646], ["Zn", 0.0159, 0.8441, 0.5986], ["O", 0.248, 0.3406, 0.4471], ["Zn", 0.7553, 0.0894, 0.8816], ["O", 0.3648, 0.8003, 0.0132], ["Zn", 0.9792, 0.9772, 0.3884], ["O", 0.2188, 0.9142, 0.3704], ["Zr", 0.2409, 0.0808, 0.3205], ["O", 0.6691, 0.7043, 0.0241], ["Zn", 0.7744, 0.8402, 0.3296], ["O", 0.4696, 0.2931, 0.5374], ["O", 0.6093, 0.9034, 0.3703], ["O", 0.844, 0.9865, 0.2841], ["Zn", 0.5871, 0.7742, 0.4759], ["Zr", 0.9517, 0.0831, 0.7297], ["O", 0.0338, 0.4746, 0.8156], ["Zn", 0.1212, 0.9264, 0.9532], ["Zr", 0.5045, 0.709, 0.1095], ["Zn", 0.3036, 0.3713, 0.2966], ["Zn", 0.1814, 0.3954, 0.0706], ["O", 0.4484, 0.2165, 0.7609], ["Zn", 0.5228, 0.9692, 0.2461], ["Zn", 0.7267, 0.2026, 0.6001], ["O", 0.5106, 0.5, 0.6179], ["Zn", 0.2513, 0.7826, 0.7485], ["Zn", 0.6805, 0.8735, 0.0029], ["Zn", 0.0949, 0.3674, 0.4255], ["O", 0.3075, 0.6061, 0.7993], ["O", 0.0696, 0.0316, 0.8328], ["O", 0.0399, 0.444, 0.5605], ["O", 0.455, 0.3921, 0.886], ["O", 0.421, 0.4748, 0.3412], ["Zn", 0.4454, 0.4249, 0.0482], ["O", 0.8357, 0.7833, 0.1853], ["O", 0.0044, 0.6793, 0.6087], ["O", 0.5445, 0.8841, 0.1017], ["Zn", 0.4738, 0.221, 0.1795], ["O", 0.2088, 0.5488, 0.0117], ["Zn", 0.7535, 0.3172, 0.8489], ["Zn", 0.67, 0.5138, 0.6713], ["Zn", 0.2263, 0.6115, 0.1672], ["Zn", 0.5043, 0.1722, 0.4294], ["Zn", 0.6994, 0.1524, 0.1009], ["O", 0.9606, 0.8275, 0.4341], ["Zn", 0.9245, 0.5273, 0.9462], ["O", 0.9604, 0.5949, 0.0867], ["O", 0.0044, 0.0225, 0.5697], ["O", 0.3597, 0.6948, 0.2211], ["O", 0.8096, 0.2351, 0.2049], ["Zr", 0.9865, 0.4979, 0.2299], ["O", 0.6912, 0.3369, 0.7004], ["O", 0.2152, 0.1272, 0.4854], ["O", 0.4588, 0.5826, 0.0178], ["Zn", 0.7136, 0.6848, 0.865], ["Zn", 0.1085, 0.58, 0.5195], ["O", 0.7577, 0.0119, 0.0248], ["O", 0.5792, 0.3565, 0.1367], ["Zn", 0.283, 0.8087, 0.489], ["O", 0.4343, 0.1409, 0.0369], ["Zn", 0.9362, 0.5862, 0.7193], ["O", 0.666, 0.2154, 0.9487], ["Zr", 0.3109, 0.2338, 0.5763], ["O", 0.2409, 0.0246, 0.9826], ["O", 0.6025, 0.609, 0.7856], ["O", 0.4354, 0.7195, 0.4841], ["O", 0.9788, 0.5989, 0.3635], ["O", 0.7375, 0.7059, 0.4272], ["O", 0.1332, 0.7534, 0.1974], ["O", 0.6, 0.1117, 0.225], ["Zn", 0.9589, 0.2881, 0.9712], ["O", 0.6634, 0.427, 0.3877], ["Zn", 0.878, 0.401, 0.5618], ["O", 0.8017, 0.4976, 0.2123], ["Zn", 0.1925, 0.1297, 0.8501], ["Zn", 0.8834, 0.6712, 0.4943], ["Zn", 0.5869, 0.9897, 0.517], ["O", 0.845, 0.2639, 0.4985], ["O", 0.88, 0.6621, 0.8554], ["O", 0.4416, 0.0685, 0.5563], ["Zn", 0.2673, 0.1828, 0.0642], ["O", 0.9693, 0.3555, 0.3282], ["O", 0.1438, 0.7794, 0.8732], ["O", 0.9777, 0.8766, 0.0138], ["O", 0.0144, 0.2248, 0.657], ["O", 0.6851, 0.8496, 0.8411], ["Zn", 0.8683, 0.94, 0.1274], ["Zn", 0.5578, 0.4689, 0.2478], ["Zn", 0.4662, 0.5551, 0.8533], ["O", 0.8185, 0.4077, 0.9648], ["Zn", 0.4256, 0.0587, 0.7192], ["O", 0.4086, 0.7863, 0.7101], ["Zn", 0.7611, 0.9041, 0.7028], ["Zn", 0.5212, 0.3425, 0.6936], ["Zn", 0.7956, 0.3251, 0.3482], ["O", 0.1632, 0.4789, 0.2379], ["O", 0.6333, 0.866, 0.6128], ["O", 0.1859, 0.8558, 0.6151], ["Zn", 0.968, 0.7983, 0.8607], ["Zn", 0.1774, 0.5314, 0.8458], ["Zr", 0.4038, 0.9663, 0.011], ["O", 0.1694, 0.1638, 0.1897], ["Zn", 0.0007, 0.1764, 0.4982], ["O", 0.0392, 0.1168, 0.3501], ["Zn", 0.0058, 0.2235, 0.2217], ["Zn", 0.7162, 0.5737, 0.3464], ["Zn", 0.3198, 0.3255, 0.8296], ["O", 0.3351, 0.3406, 0.1345], ["Zn", 0.994, 0.7481, 0.1123], ["Zn", 0.3661, 0.6247, 0.372], ["O", 0.3557, 0.9789, 0.2014], ["Zn", 0.5136, 0.4317, 0.4711], ["Zn", 0.447, 0.6483, 0.6427], ["O", 0.7684, 0.0801, 0.7171], ["O", 0.8173, 0.5396, 0.613], ["O", 0.9211, 0.8942, 0.7339]]}, "run_times": ["r²SCAN and HSE06 on the channel's crystal in our DFT code (8 atoms): 8 s on 16 vCPUs (Intel Xeon).", "melt, quench and vibrations of the glass with PET-MAD, 6 runs (134 atoms): 2,871 to 3,085 s each on 4 vCPUs (AMD EPYC).", "r²SCAN relaxation of the glass in our DFT code, 6 runs (134 atoms): 192 to 820 s each on 16 vCPUs (AMD EPYC, Intel Xeon).", "levels of the glass in our DFT code, once with HSE06 and twice with dielectric-dependent PBE0, 6 runs (134 atoms): 472 to 1,155 s each on 16 vCPUs (AMD EPYC, Intel Xeon).", "melt and quench of the insulator on the channel with PET-MAD, 10 runs (306 atoms): 1,119 to 6,105 s each on 16 vCPUs (AMD EPYC, Intel Xeon).", "r²SCAN relaxation of the stack in our DFT code, 10 runs (402 atoms): 207 to 806 s each on 16 vCPUs (AMD EPYC, Intel Xeon)."]}